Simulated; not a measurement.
{"formula": "HfTaCu2Si4", "space_group": "P4mm", "property": "electric field gradients and quadrupole couplings", "method": {"name": "r²SCAN", "program": "dft", "known_error": "In our tests on 74 crystals, 83 quadrupole couplings of various elements lay typically 10% from the measured ones, and within 25% four times in five, though small ones can be far off."}, "notes": ["The gradients are for atoms at rest. Vzz is the tensor's principal value of largest size. A coupling is the size of eQVzz/h, for the isotope's tabulated quadrupole moment Q (Stone, IAEA, INDC(NDS)-0833, 2021). A site's number counts its element's sites in the structure's order.", "Spin–orbit coupling is left out, which can move the gradients at and beside Hf and Ta. In our tests it moved some heavy elements' by next to nothing, and Bi's in Bi₂Se₃ by over half."], "caution": "Some of these results are doubtful; see the notes after them.", "values": {"sites": {"Hf": {"Vzz_1e21_V_per_m2": 2.31, "asymmetry": 0.0, "isotope": "177Hf", "quadrupole_coupling_size_MHz": 189, "highest_NQR_line_MHz": 40.4}, "Ta": {"Vzz_1e21_V_per_m2": -8.66, "asymmetry": 0.0, "isotope": "181Ta", "quadrupole_coupling_size_MHz": 664, "highest_NQR_line_MHz": 142}, "Cu": {"Vzz_1e21_V_per_m2": 1.64, "asymmetry": 0.16, "Vzz_axis": "along c", "isotope": "63Cu", "quadrupole_coupling_size_MHz": 8.7, "highest_NQR_line_MHz": 4.37}, "Si1": {"Vzz_1e21_V_per_m2": 3.15, "asymmetry": 0.0}, "Si2": {"Vzz_1e21_V_per_m2": 4.58, "asymmetry": 0.0}, "Si3": {"Vzz_1e21_V_per_m2": -3.96, "asymmetry": 0.06}}}, "structure": {"cell": {"a": 3.609, "c": 8.866}, "sites": [["Hf", "1a", 0, 0, 0], ["Ta", "1b", 0.5, 0.5, 0.4609], ["Cu", "2c", 0.5, 0, 0.7273], ["Si", "1a", 0, 0, 0.5503], ["Si", "1b", 0.5, 0.5, 0.9045], ["Si", "2c", 0.5, 0, 0.2369]], "relaxed_in": "r²SCAN", "starting_structure": "a calculated one from the Open Quantum Materials Database"}, "ground_state": {"method": "r²SCAN", "program": "dft", "energy_above_hull_meV_per_atom": 9, "magnetic_order": "none"}, "notes_on_the_results": {"notes": ["By Löwdin's projections, Cu's d orbitals hold 9.69 electrons, and dxy + dx²−y² − (dxz + dyz)/2 − dz² is +0.03, with z along the axis of Vzz. These counts move charge from anions to cations, so they compare only between sites with like neighbours, and to about 0.03 electron. A positive imbalance makes Vzz more positive, but uneven p orbitals, which aren't counted, often outweigh it.", "At Hf, Ta, Si1, Si2 and Si3, a coarser mesh of k-points may change the gradient by up to a quarter, or by 0.04 × 10²¹ V/m² where it is small."]}, "run_times": {"this_property": ["r²SCAN single point with electric field gradients (8 atoms, 3,468 k-points): 21 s on 16 vCPUs (AMD EPYC).", "r²SCAN single point with electric field gradients (8 atoms, 1,620 k-points): 34 s on 4 vCPUs (AMD EPYC).", "r²SCAN single point (8 atoms, 768 k-points): 26 s on 4 vCPUs (AMD EPYC).", "Together these used 9.6 vCPU-minutes."]}}